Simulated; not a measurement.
{"formula": "Cs2KTlBi2", "space_group": "Ibam", "property": "electric field gradients and quadrupole couplings", "method": {"name": "r²SCAN+rVV10", "program": "dft", "known_error": "In our tests on 74 crystals, 83 quadrupole couplings of various elements lay typically 10% from the measured ones, and within 25% four times in five, though small ones can be far off."}, "notes": ["The gradients are for atoms at rest. Vzz is the tensor's principal value of largest size. A coupling is the size of eQVzz/h, for the isotope's tabulated quadrupole moment Q (Stone, IAEA, INDC(NDS)-0833, 2021, and for Bi arXiv:2503.19488). The gradients are calculated with harder PAW data than usual, which can change the gradients at elements other than Bi by about a tenth.", "Spin–orbit coupling is left out, which can move the gradients at and beside Tl and Bi. In our tests it moved some heavy elements' by next to nothing, and Bi's in Bi₂Se₃ by over half.", "The remaining notes are on the crystal's structure and ground state.", "Without spin–orbit coupling, the gap in r²SCAN+rVV10 of a compound of Pb, Bi or Po can be far wider than the real one, as it is in PbTe and Bi₂Te₃.", "With spin–orbit coupling a gap in r²SCAN+rVV10 is usually too narrow, so it needn't be nearer the real one than the gap without."], "structure": {"cell": {"a": 8.07, "b": 17.053, "c": 7.828}, "sites": [["Cs", "8j", 0.2496, 0.333, 0], ["K", "4a", 0, 0, 0.25], ["Tl", "4b", 0.5, 0, 0.25], ["Bi", "8j", 0.2042, 0.6004, 0]], "relaxed_in": "r²SCAN+rVV10", "starting_structure": "a calculated one from the Alexandria database"}, "values": {"sites": {"Cs": {"Vzz_1e21_V_per_m2": -6.54, "asymmetry": 0.22, "isotope": "133Cs", "quadrupole_coupling_size_MHz": 0.543, "highest_NQR_line_MHz": 0.116}, "K": {"Vzz_1e21_V_per_m2": 1.81, "asymmetry": 0.42, "isotope": "39K", "quadrupole_coupling_size_MHz": 2.64, "highest_NQR_line_MHz": 1.36}, "Tl": {"Vzz_1e21_V_per_m2": 2.97, "asymmetry": 0.62}, "Bi": {"Vzz_1e21_V_per_m2": -74.7, "asymmetry": 0.12, "Vzz_axis": "at 88° to its shortest bond (to Tl)", "isotope": "209Bi", "quadrupole_coupling_size_MHz": 762, "highest_NQR_line_MHz": 127}}}, "ground_state": {"method": "r²SCAN+rVV10", "program": "dft", "energy_above_hull_meV_per_atom": 3, "magnetic_order": "none"}, "notes_on_the_results": {"notes": ["Among the atoms of Bi, Vzz lies along 2 different directions.", "By Löwdin's projections, Bi's p orbital along the axis of Vzz holds 1.53 electrons, and the two across it 1.13 each on average. These counts move charge from anions to cations, so they compare only between sites with like neighbours, and to about 0.03 electron. In our tests such counts followed large changes of a gradient, but not always those of about 10%."]}, "run_times": {"this_property": ["r²SCAN+rVV10 single point with electric field gradients (12 atoms, 75 k-points, 800 eV cutoff): 61 s on 4 vCPUs (AMD EPYC).", "r²SCAN+rVV10 single point (12 atoms, 75 k-points): 26 s on 4 vCPUs (AMD EPYC).", "Together these used 5.8 vCPU-minutes."]}}